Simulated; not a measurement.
{"material": "amorphous Sn₄₃In₃₁Ga₁₄Zn₁₂ oxide", "family": "amorphous oxide semiconductors", "design": {"base": "Sn", "second": "In", "second_percent": 31, "third": "Ga", "third_percent": 14, "fourth": "Zn", "fourth_percent": 12}, "nominal_atomic_percent": {"Ga": 5.27, "In": 11.68, "O": 62.34, "Sn": 16.2, "Zn": 4.52}, "method": "One cell of this glass, which learned potentials quenched from the melt and DFT then relaxed. One cell's values scatter about the glass's. Springs kept the hot anions from pairing. So fast a quench leaves more disorder than a real glass has, and the composition may really crystallise or unmix. VASP then calculated the cells in r²SCAN+rVV10 at one k-point, without spin. A cell counts as relaxed if no force is over 0.15 eV/Å. A learned potential proposes how the ions follow a strain or a field, and directions in which it slides are pinned. That can leave one cell's modulus a fifth too high. The moduli are Voigt's averages, an upper bound. Neighbours are counted within 1.32 times the cation's usual distance to its three nearest anions, and their means are over the cations. The mean bond length averages each kind of bond's median. The formation energy is from the elements' crystals and molecules, whose runs had their own cutoff and k-meshes, with no correction. The electrons' responses are plain r²SCAN's. ε∞ is from our DFT code, by perturbation theory on a 3×3×3 mesh, with the cells as VASP had relaxed them. The ions' part of κ is VASP's, with Born charges from a finite field at one k-point. The spectrum is VASP's, of independent electrons on a 3×3×3 mesh, with the empty bands raised by HSE06's shift. Tauc's line is fitted where α is 30,000 to 200,000 per cm, and no gap is given where it ends well below the cells' lowest transitions. The index is at 633 nm, from our DFT code's ε∞, with that spectrum's dispersion.", "check_against_measurements": {"summary": "Against measurements on dense films and bulk glasses of oxides and oxynitrides, this method's mean error, and its root-mean-square error in a change, were: density 1% low and 5% (45 cases); Young's modulus 18% low and 21% (29 cases); index 1% high and 3% (34 cases); dielectric constant κ 3% low and 37% (76 cases); Tauc gap 13% low and 23% (31 cases, and 1 with no value). Over amorphous materials of all sorts, they were 1% high and 2% for 50 bond lengths, and 1% high and 13% for 53 coordination numbers. No formation energy or thermal conductivity was compared. Those cases had ε∞ from VASP's finite field at one k-point, so the index and κ with our DFT code's ε∞ haven't been compared with measurements.", "properties": {"density": {"bar": "met", "least_change_taken_as_resolved": "12%"}, "Young's modulus": {"bar": "missed, with an error in a change of 21% (23% among films), against a bar of 11% and 64% for predicting no change", "least_change_taken_as_resolved": "26%"}, "refractive index": {"bar": "missed, with an error in a change of 4.1% among films, against a bar of 3.5% and 19% for predicting no change", "least_change_taken_as_resolved": "7%"}, "dielectric constant κ": {"bar": "missed, with an error in a change of 37% (45% among films), against a bar of 15% and 90% for predicting no change", "least_change_taken_as_resolved": "57%"}, "mean bond length": {"bar": "missed, with an error in a change of 2.7% among films, against a bar of 2% and 22% for predicting no change", "least_change_taken_as_resolved": "4%"}, "mean coordination number": {"bar": "missed, with an error in a change of 13% (15% among films), against a bar of 10% and 69% for predicting no change", "least_change_taken_as_resolved": "17%"}}}, "atoms_in_the_cell": {"Ga": 6, "In": 12, "O": 63, "Sn": 16, "Zn": 4}, "density_g_per_cm3": 6.452, "youngs_modulus_gpa": 116.803, "mean_coordination": 5.579, "mean_bond_length_angstrom": 2.075, "formation_energy_ev_per_atom": -1.789, "static_dielectric_constant": 14.233, "refractive_index": 2.11, "bulk_modulus_gpa": 117.707, "shear_modulus_gpa": 43.759, "electronic_dielectric_constant": 4.236, "hse06_gap_between_levels_at_gamma_ev": 2.433, "failures": [], "structure_from_the_learned_potential": {"cubic_cell_side_angstrom": 10.868, "positions_angstrom": {"Ga": [[5.266, 8.32, 10.502], [1.397, 8.847, 3.13], [4.575, 2.352, 4.899], [8.637, 5.657, 10.646], [10.105, 6.572, 2.588], [6.731, 10.749, 1.6]], "In": [[10.035, 10.857, 1.424], [10.33, 2.445, 9.595], [3.523, 10.354, 1.593], [7.315, 2.568, 0.053], [3.088, 10.281, 6.002], [2.645, 6.414, 1.266], [2.57, 8.344, 9.003], [4.884, 2.452, 8.211], [8.621, 1.19, 3.807], [9.83, 3.81, 5.911], [3.966, 7.346, 4.266], [10.535, 8.104, 10.706]], "O": [[8.836, 7.546, 3.592], [10.114, 5.968, 5.954], [2.425, 5.737, 5.642], [2.983, 8.212, 2.345], [5.672, 8.253, 3.526], [0.883, 3.255, 3.001], [2.727, 4.685, 8.736], [7.666, 5.651, 4.844], [4.627, 6.705, 0.233], [2.983, 10.116, 8.021], [5.065, 3.098, 10.257], [7.654, 9.89, 3.062], [2.231, 8.558, 5.077], [3.221, 2.609, 3.726], [8.376, 1.712, 9.269], [4.289, 7.276, 8.244], [0.595, 7.209, 3.753], [8.679, 3.175, 4.218], [5.336, 4.458, 7.77], [9.263, 3.878, 10.84], [9.977, 6.342, 9.535], [7.251, 8.822, 5.832], [4.647, 0.568, 5.234], [0.128, 3.782, 7.999], [1.095, 3.811, 10.546], [5.066, 6.302, 5.902], [10.72, 1.807, 0.742], [6.491, 5.946, 2.227], [10.462, 0.332, 3.577], [9.742, 1.507, 6.122], [0.548, 1.087, 8.449], [8.592, 10.402, 7.765], [7.006, 4.997, 10.262], [8.175, 1.18, 1.707], [9.226, 4.891, 2.425], [0.133, 9.004, 1.689], [5.231, 0.071, 2.649], [7.99, 3.478, 6.99], [4.732, 8.965, 5.828], [2.898, 2.043, 8.793], [1.651, 6.944, 10.342], [2.709, 1.076, 0.39], [9.135, 9.94, 10.48], [1.448, 6.942, 7.724], [0.999, 3.461, 5.551], [6.429, 3.423, 1.76], [1.505, 0.762, 5.77], [6.562, 8.922, 0.828], [8.882, 7.126, 0.987], [3.736, 9.326, 10.616], [7.445, 6.606, 7.241], [6.312, 8.86, 8.99], [0.576, 5.74, 1.538], [10.298, 8.712, 6.016], [3.502, 4.431, 0.989], [2.144, 10.567, 3.131], [7.217, 0.733, 5.209], [3.588, 2.903, 6.47], [0.795, 9.448, 9.545], [6.234, 0.931, 7.943], [6.334, 0.584, 10.776], [5.909, 3.643, 4.763], [3.293, 5.679, 3.201]], "Sn": [[7.961, 1.392, 7.012], [3.681, 5.575, 7.277], [5.463, 4.927, 0.652], [1.63, 2.334, 7.125], [7.448, 10.53, 9.42], [0.889, 5.431, 9.1], [6.04, 10.05, 4.507], [8.646, 7.382, 5.635], [7.394, 4.392, 3.273], [0.87, 7.203, 5.799], [6.633, 4.859, 6.337], [10.716, 3.799, 1.432], [2.235, 4.282, 4.121], [3.004, 2.954, 10.643], [7.272, 7.842, 2.367], [5.899, 7.977, 7.161]], "Zn": [[1.452, 1.409, 3.676], [2.203, 0.233, 9.518], [10.334, 10.274, 8.5], [10.606, 10.641, 5.552]]}}, "structure_relaxed_by_dft": {"cubic_cell_side_angstrom": 10.852, "positions_angstrom": {"Ga": [[5.248, 8.298, 10.483], [1.399, 8.831, 3.133], [4.569, 2.373, 4.886], [8.607, 5.647, 10.639], [10.087, 6.568, 2.583], [6.723, 10.745, 1.6]], "In": [[10.029, 10.832, 1.42], [10.31, 2.436, 9.576], [3.522, 10.341, 1.588], [7.293, 2.564, 0.048], [3.077, 10.274, 5.993], [2.634, 6.402, 1.266], [2.557, 8.313, 8.98], [4.894, 2.43, 8.193], [8.612, 1.187, 3.799], [9.815, 3.819, 5.899], [3.964, 7.337, 4.26], [10.508, 8.088, 10.681]], "O": [[8.828, 7.553, 3.6], [10.099, 5.968, 5.954], [2.434, 5.745, 5.637], [2.992, 8.2, 2.341], [5.673, 8.246, 3.533], [0.87, 3.254, 2.995], [2.723, 4.675, 8.734], [7.68, 5.644, 4.84], [4.607, 6.681, 0.226], [2.97, 10.084, 8.004], [5.056, 3.085, 10.24], [7.654, 9.885, 3.06], [2.21, 8.56, 5.064], [3.218, 2.618, 3.701], [8.357, 1.704, 9.239], [4.261, 7.227, 8.207], [0.611, 7.16, 3.754], [8.692, 3.172, 4.2], [5.368, 4.431, 7.782], [9.224, 3.857, 10.821], [9.948, 6.324, 9.52], [7.231, 8.812, 5.83], [4.643, 0.593, 5.266], [0.125, 3.78, 7.98], [1.082, 3.806, 10.521], [5.082, 6.268, 5.887], [10.712, 1.797, 0.738], [6.477, 5.942, 2.233], [10.454, 0.324, 3.565], [9.744, 1.51, 6.12], [0.552, 1.085, 8.432], [8.581, 10.369, 7.749], [6.966, 5.004, 10.251], [8.171, 1.195, 1.691], [9.194, 4.884, 2.401], [0.129, 8.973, 1.692], [5.224, 0.081, 2.666], [7.985, 3.466, 6.981], [4.712, 8.948, 5.821], [2.904, 2.034, 8.755], [1.643, 6.926, 10.328], [2.716, 1.078, 0.39], [9.114, 9.915, 10.474], [1.399, 6.939, 7.723], [0.998, 3.488, 5.54], [6.409, 3.41, 1.768], [1.517, 0.79, 5.752], [6.545, 8.909, 0.826], [8.862, 7.127, 0.991], [3.718, 9.313, 10.594], [7.443, 6.605, 7.247], [6.29, 8.842, 8.969], [0.572, 5.721, 1.53], [10.287, 8.711, 6.022], [3.479, 4.409, 0.999], [2.157, 10.557, 3.132], [7.212, 0.738, 5.211], [3.576, 3.001, 6.451], [0.793, 9.429, 9.542], [6.225, 0.9, 7.922], [6.312, 0.585, 10.751], [5.926, 3.642, 4.759], [3.32, 5.662, 3.191]], "Sn": [[7.964, 1.383, 7.011], [3.7, 5.493, 7.246], [5.44, 4.913, 0.675], [1.616, 2.35, 7.111], [7.435, 10.499, 9.406], [0.879, 5.426, 9.082], [6.031, 10.046, 4.516], [8.637, 7.386, 5.636], [7.383, 4.382, 3.273], [0.87, 7.195, 5.799], [6.651, 4.857, 6.34], [10.688, 3.789, 1.425], [2.228, 4.288, 4.101], [2.996, 2.951, 10.607], [7.264, 7.837, 2.369], [5.876, 7.952, 7.149]], "Zn": [[1.448, 1.41, 3.656], [2.2, 0.218, 9.51], [10.328, 10.259, 8.482], [10.609, 10.634, 5.534]]}}, "run_times": ["r²SCAN response to a field in our DFT code, 4 runs (98 to 101 atoms): 27 to 33 s each on one H100."]}